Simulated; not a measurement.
{"formula": "Au2RuCl6", "space_group": "C2/c", "property": "electric field gradients and quadrupole couplings", "method": {"name": "r²SCAN+rVV10", "program": "dft", "known_error": "These runs use the DFT code's usual PAW data, as the ground state did."}, "notes": ["The gradients are for atoms at rest. Vzz is the tensor's principal value of largest size. A coupling is the size of eQVzz/h, for the isotope's tabulated quadrupole moment Q (Stone, IAEA, INDC(NDS)-0833, 2021). A site's number counts its element's sites in the structure's order.", "Spin–orbit coupling is left out, which can move the gradients at and beside Au. In our tests it moved some heavy elements' by next to nothing, and Bi's in Bi₂Se₃ by over half.", "The gradients are those of the magnetic state, whose order, uneven filling of the orbitals or slight distortion can give a site a gradient or an asymmetry that the structure's symmetry forbids. Where it makes a site's atoms differ, the largest is given. An NQR line leaves out the hyperfine field of that order, which would split it.", "The gradient at Ru depends on how its open d shell is filled, which spin–orbit coupling, left out here, can change. In our tests on four salts of Fe with nearly degenerate d orbitals, the splittings were mostly 1.6 to 3 times too large.", "The remaining notes are on the crystal's structure and ground state.", "Without a U, r²SCAN+rVV10 can turn an insulating oxide or halide with moments into a metal.", "The magnetic orders were compared without spin–orbit coupling, which is strong on Ru, and can change which is lowest.", "r²SCAN+rVV10 can give a metal moments that are too large, or that the real one lacks, and can choose the wrong order."], "caution": "Some of these results are doubtful; see the notes after them.", "values": {"sites": {"Au": {"Vzz_1e21_V_per_m2": -29.1, "asymmetry": 0.25, "Vzz_axis": "towards a neighbouring Cl", "isotope": "197Au", "quadrupole_coupling_size_MHz": 385, "highest_NQR_line_MHz": 194}, "Ru": {"Vzz_1e21_V_per_m2": 13.5, "asymmetry": 0.05, "isotope": "101Ru", "quadrupole_coupling_size_MHz": 150, "highest_NQR_line_MHz": 45.1}, "Cl1": {"Vzz_1e21_V_per_m2": -16.1, "asymmetry": 0.43, "isotope": "35Cl", "quadrupole_coupling_size_MHz": 31.8, "highest_NQR_line_MHz": 16.4}, "Cl2": {"Vzz_1e21_V_per_m2": 18.4, "asymmetry": 0.18, "isotope": "35Cl", "quadrupole_coupling_size_MHz": 36.3, "highest_NQR_line_MHz": 18.2}, "Cl3": {"Vzz_1e21_V_per_m2": -20.8, "asymmetry": 0.3, "isotope": "35Cl", "quadrupole_coupling_size_MHz": 41.1, "highest_NQR_line_MHz": 20.8}}}, "structure": {"cell": {"a": 12.109, "b": 12.144, "c": 5.893, "beta": 89.89}, "sites": [["Au", "8f", 0.1232, 0.0018, 0.3234], ["Ru", "4e", 0, 0.4228, 0.25], ["Cl", "8f", 0.107, 0.4305, 0.5847], ["Cl", "8f", 0.1176, 0.2996, 0.0971], ["Cl", "8f", 0.1274, 0.1469, 0.5779]], "relaxed_in": "r²SCAN+rVV10", "starting_structure": "a calculated one from the Alexandria database"}, "ground_state": {"method": "r²SCAN+rVV10", "program": "dft", "energy_above_hull_meV_per_atom": 45, "magnetic_order": "ferromagnetic", "kind_of_order_is_decided_in_this_method": false}, "notes_on_the_results": {"notes": ["By Löwdin's projections in the DFT code, Au's d orbitals hold 9.67 electrons, and dxy + dx²−y² − (dxz + dyz)/2 − dz² is +0.26, with z along the axis of Vzz. These counts move charge from anions to cations, so they compare only between sites with like neighbours, and to about 0.03 electron. A positive imbalance makes Vzz more positive, but uneven p orbitals, which aren't counted, often outweigh it.", "The gradient at Au is less sure than the known error says. Those of linear gold(I) were 11 to 38% too small, and those of square-planar gold(III) up to 1.9 mm/s off, most of all where the measured one is near zero.", "At Ru, Cl1, Cl2 and Cl3, a coarser mesh of k-points may change the gradient by up to a quarter, or by 0.04 × 10²¹ V/m² where it is small.", "The remaining notes are on the crystal's structure and ground state.", "The magnetic order is undecided, since the lowest states are too close to rank with confidence."]}, "run_times": {"this_property": ["r²SCAN+rVV10 single point with electric field gradients (18 atoms, 448 k-points, spin-polarised): 3.4 min on 16 vCPUs (Intel Xeon).", "r²SCAN+rVV10 single point with electric field gradients on a coarser k-mesh as a check (18 atoms, 192 k-points, spin-polarised): 68 s on 16 vCPUs (Intel Xeon).", "r²SCAN+rVV10 single point (18 atoms, 192 k-points, spin-polarised): 89 s on 16 vCPUs (Intel Xeon).", "Together these used 97 vCPU-minutes."]}}